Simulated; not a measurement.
{"material": "amorphous SiO₂/largely crystalline HfO₂ with an oxide layer of 75% Yb and 25% Ba", "family": "dipole layers between amorphous silica and largely crystalline hafnia", "design": {"dopant": "Ba", "codopant": "Yb", "share": 75}, "added_cations_1e14_per_cm2": {"Ba": 1.81, "Yb": 5.44}, "method": "Learned potentials made this structure. NEP89 quenched the two films, and PET-MAD relaxed them, and then, with every mass set to 25 u, melted the middle of the stack at 5000 K, held it at 3200 K for 4.5 ps, cooled it to 1400 K in 9 ps and then to 100 K, and relaxed it. r²SCAN in VASP at 420 eV (PAW, Γ point, dipole correction) then relaxed it for up to 12 steps, towards 0.12 eV/Å. Atoms tagged 0 stayed where the potentials put them, and those tagged 2 moved as one body. A threshold shift is the vacuum step of a blank, which is the same stack with a layer of HfO₂, less this stack's. The learned potential is poor for open 4f shells, so it melted Lu in place of Yb, and only the DFT relaxation tells the two apart. There Yb is trivalent, with its 4f electrons held in the core, so their levels are left out of the gap. Our DFT code has no PAW file of Eu, Gd or Yb with 4f in the core, so VASP calculated these cells. The undoped ones are our DFT code's.", "check_against_measurements": "This method missed its check: for six elements, differences between mean shifts were 0.32 V off, where 0.25 was allowed and predicting no change gives 0.44. That supports a large change's direction, and not its size. The other quantities are unchecked. No measured shift was compared for Ba. No measured shift was compared for Yb.", "limits": "There is no silicon channel, gate metal or fixed charge, and the layer was put at the interface by hand. The potentials have no explicit long-range electrostatics. PET-MAD's energies favour large dipoles more than r²SCAN's do, so it probably exaggerates differences between layers. The slab's free faces can set its gap. The melt's height is fixed by an assumed volume for each oxide, which the added thickness mostly repeats.", "note": "This is one small glass. Its step scatters from glass to glass by 0.6 to 1.2 V, depending on the layer, so only the mean of many is a prediction. A state's shares are of its weight inside VASP's PAW spheres, and another division would give other shares.", "zero_of_the_shifts": "The blank only adds HfO₂ to HfO₂, which should shift nothing, yet its vacuum step lies 0.26 ± 0.05 V from that of the stack with no layer, for an unknown cause. So the zero of these shifts is unsure by about that much, and those from the blank were mostly more negative than the measured ones.", "threshold_shift_of_all_cells_V": {"mean": -0.688, "standard_error": 0.084, "cells": 128, "mean_from_the_stack_with_no_layer": -0.423}, "r2SCAN": {"vacuum_step_hafnia_less_silica_eV": -1.058, "slab_gap_eV": 4.08, "highest_filled_state_shares": {"Si": 0.0, "O": 0.95, "Hf": 0.05, "Ba": 0.0, "Yb": 0.0}, "lowest_empty_state_shares": {"Si": 0.02, "O": 0.21, "Hf": 0.49, "Ba": 0.03, "Yb": 0.25}, "threshold_shift_V": -0.486, "largest_force_left_eV_per_angstrom": 0.311, "dopants": {"Ba": {"effective_coordination_number": 4.3, "oxygen_bond_angstrom": 2.692, "share_of_its_oxygens_on_Si": 0.6, "share_of_its_oxygens_on_Hf": 0.4}, "Yb": {"effective_coordination_number": 5.27, "oxygen_bond_angstrom": 2.203, "share_of_its_oxygens_on_Si": 0.26, "share_of_its_oxygens_on_Hf": 0.74}}, "Si_O_Si_bridges": 44, "oxygens_on_one_Si": 8, "O_O_bonds": 0}, "structure_from_the_learned_potentials": {"cell_angstrom": [10.5, 10.5, 29.0], "elements": "Si O Si Si Si O O O O Si O O Si O O O O O Si O O Si O O Si Si O Si O Si O O O O Si O O Si O Si O O O Si Si O Si Si Si O Si O O O Si O O O O O O O O Si O O O O O Si O O Hf O Hf O O O O O O Hf O O O Hf Hf O Hf O O Hf Hf Hf O O Hf O Hf O O Hf Hf Hf O Hf O O O Hf O O Hf Hf Hf O O O O O O Hf O O Hf O O O O O O O O O O Hf O O Hf Hf O O O O O O Ba Yb Yb O O Yb O O Yb O O Yb Ba O O O Yb", "tags": "0000100111000100000111001101100111011011100001101100001110011011110010002212121222122121222221112111211221222211221221211221112222211111121111111111111111111111111", "positions_angstrom": [[8.664, 9.329, 6.176], [10.185, 8.838, 6.115], [7.684, 6.596, 6.029], [7.259, 2.282, 8.455], [6.083, 9.042, 11.0], [2.057, 10.131, 6.097], [5.978, 1.662, 7.661], [3.509, 6.115, 12.075], [5.593, 7.585, 11.579], [2.796, 2.368, 9.056], [9.453, 3.037, 5.182], [3.985, 9.291, 7.572], [4.941, 5.082, 6.202], [9.891, 10.214, 9.699], [10.035, 4.465, 7.431], [1.264, 8.725, 8.161], [8.048, 9.364, 7.696], [1.68, 3.224, 8.228], [7.469, 8.053, 8.496], [9.747, 1.9, 14.401], [3.727, 7.353, 9.682], [8.528, 1.135, 13.602], [6.226, 5.941, 5.686], [8.746, 0.332, 5.566], [5.276, 4.344, 9.099], [4.498, 6.578, 10.916], [8.416, 2.32, 7.34], [9.255, 0.944, 10.576], [4.168, 3.198, 9.216], [5.539, 1.998, 6.115], [4.389, 0.881, 5.845], [0.952, 6.594, 11.803], [10.099, 7.551, 9.763], [7.975, 1.525, 9.733], [3.386, 0.126, 6.886], [2.43, 1.97, 10.567], [0.436, 5.004, 9.831], [2.026, 5.938, 6.05], [8.7, 0.572, 12.09], [1.277, 9.386, 12.417], [6.762, 3.716, 8.99], [6.88, 1.986, 5.193], [7.811, 8.13, 5.428], [4.512, 8.522, 8.874], [0.859, 4.606, 8.345], [10.45, 1.956, 11.003], [1.396, 1.901, 11.818], [1.22, 8.806, 6.539], [2.208, 6.769, 12.786], [5.284, 5.287, 10.393], [9.922, 4.499, 5.802], [8.8, 5.603, 5.407], [1.813, 5.718, 7.651], [5.887, 7.891, 8.355], [10.291, 6.204, 10.732], [1.568, 3.041, 12.924], [2.454, 8.396, 13.039], [4.932, 5.23, 7.806], [3.539, 5.602, 5.584], [1.44, 9.173, 10.791], [1.651, 0.472, 12.64], [0.9, 5.006, 5.286], [4.96, 9.634, 10.0], [0.427, 8.936, 9.564], [7.46, 8.6, 10.132], [8.94, 5.928, 11.488], [4.967, 3.49, 5.891], [1.839, 7.519, 5.797], [8.058, 10.42, 14.65], [8.409, 1.913, 5.769], [7.998, 6.759, 7.644], [3.024, 1.074, 8.13], [6.191, 5.162, 22.292], [7.303, 3.412, 22.002], [4.49, 10.408, 19.67], [10.024, 10.41, 21.804], [0.686, 1.581, 20.135], [7.634, 1.663, 23.816], [5.985, 3.243, 18.128], [4.825, 1.659, 23.767], [10.023, 3.405, 21.8], [3.527, 10.409, 23.391], [1.921, 4.858, 16.398], [2.055, 10.408, 21.999], [7.304, 10.414, 22.002], [1.912, 8.577, 18.299], [0.939, 1.659, 22.281], [5.939, 1.633, 20.157], [0.941, 8.659, 22.283], [2.383, 8.66, 23.813], [2.382, 1.662, 23.807], [8.779, 3.409, 23.389], [0.941, 5.158, 22.282], [9.862, 3.403, 19.762], [8.425, 10.267, 17.962], [8.649, 1.731, 19.687], [6.192, 8.663, 22.29], [3.403, 5.072, 19.906], [9.707, 6.859, 19.569], [0.542, 6.784, 18.035], [4.775, 10.412, 21.808], [4.47, 6.884, 19.689], [1.963, 5.053, 18.439], [8.778, 10.412, 23.39], [7.636, 5.16, 23.818], [1.901, 1.669, 18.347], [10.077, 1.66, 23.76], [4.825, 5.161, 23.766], [2.053, 6.909, 22.0], [6.189, 1.662, 22.291], [1.424, 1.571, 16.201], [0.501, 10.483, 18.096], [3.528, 6.908, 23.392], [3.525, 3.409, 23.391], [9.769, 10.362, 19.693], [10.022, 6.908, 21.8], [4.825, 8.659, 23.763], [3.378, 8.711, 19.811], [2.382, 5.159, 23.812], [3.119, 10.408, 17.862], [3.222, 3.328, 18.067], [8.781, 6.91, 23.391], [7.635, 8.666, 23.817], [3.39, 1.602, 19.84], [4.607, 3.377, 19.671], [0.641, 5.175, 20.141], [4.774, 6.91, 21.807], [10.077, 5.158, 23.757], [4.774, 3.41, 21.808], [2.054, 3.411, 21.995], [10.077, 8.655, 23.759], [5.904, 8.705, 20.192], [0.624, 8.633, 19.996], [5.762, 7.138, 18.161], [7.236, 2.134, 13.805], [5.894, 0.218, 14.182], [8.353, 7.134, 18.011], [7.303, 6.913, 22.007], [7.122, 1.553, 18.378], [7.134, 8.666, 18.567], [1.71, 8.61, 16.255], [8.598, 8.662, 19.999], [5.9, 10.415, 18.165], [8.694, 4.966, 19.377], [6.233, 9.933, 12.33], [3.031, 6.847, 18.177], [8.32, 7.734, 12.948], [6.993, 5.372, 18.066], [3.124, 10.258, 15.674], [10.413, 9.017, 13.154], [5.885, 5.177, 20.074], [0.964, 3.409, 14.874], [4.986, 9.365, 15.154], [6.748, 4.841, 16.002], [8.189, 3.628, 15.222], [4.428, 1.392, 14.795], [0.605, 3.342, 18.236], [9.75, 0.625, 16.321], [4.413, 3.865, 15.673], [8.39, 2.232, 16.857], [9.906, 4.865, 15.166], [1.984, 5.996, 14.154], [0.819, 6.539, 15.786]]}, "structure_after_r2SCAN": {"cell_angstrom": [10.5, 10.5, 29.0], "elements": "Si O Si Si Si O O O O Si O O Si O O O O O Si O O Si O O Si Si O Si O Si O O O O Si O O Si O Si O O O Si Si O Si Si Si O Si O O O Si O O O O O O O O Si O O O O O Si O O Hf O Hf O O O O O O Hf O O O Hf Hf O Hf O O Hf Hf Hf O O Hf O Hf O O Hf Hf Hf O Hf O O O Hf O O Hf Hf Hf O O O O O O Hf O O Hf O O O O O O O O O O Hf O O Hf Hf O O O O O O Ba Yb Yb O O Yb O O Yb O O Yb Ba O O O Yb", "tags": "0000100111000100000111001101100111011011100001101100001110011011110010002212121222122121222221112111211221222211221221211221112222211111121111111111111111111111111", "positions_angstrom": [[8.664, 9.329, 6.176], [10.185, 8.838, 6.115], [7.684, 6.596, 6.029], [7.259, 2.282, 8.455], [6.146, 9.022, 10.926], [2.057, 10.131, 6.097], [5.978, 1.662, 7.661], [3.628, 6.215, 12.115], [5.72, 7.521, 11.451], [2.771, 2.349, 9.06], [9.453, 3.037, 5.182], [3.985, 9.291, 7.572], [4.941, 5.082, 6.202], [9.93, 10.218, 9.513], [10.035, 4.465, 7.431], [1.264, 8.725, 8.161], [8.048, 9.364, 7.696], [1.68, 3.224, 8.228], [7.469, 8.053, 8.496], [9.535, 1.442, 14.118], [3.727, 7.347, 9.676], [8.312, 0.68, 13.344], [6.226, 5.941, 5.686], [8.746, 0.332, 5.566], [5.258, 4.308, 9.082], [4.543, 6.571, 10.871], [8.416, 2.32, 7.34], [9.235, 0.843, 10.462], [4.15, 3.166, 9.232], [5.539, 1.998, 6.115], [4.389, 0.881, 5.845], [1.083, 6.615, 11.742], [10.087, 7.508, 9.751], [7.949, 1.49, 9.7], [3.386, 0.126, 6.886], [2.355, 1.914, 10.552], [0.463, 4.99, 9.842], [2.026, 5.938, 6.05], [8.65, 0.197, 11.846], [1.109, 9.305, 12.388], [6.76, 3.714, 8.986], [6.88, 1.986, 5.193], [7.811, 8.13, 5.428], [4.512, 8.522, 8.874], [0.859, 4.606, 8.345], [10.352, 1.888, 11.028], [1.316, 1.817, 11.797], [1.22, 8.806, 6.539], [2.283, 6.807, 12.785], [5.238, 5.216, 10.4], [9.922, 4.499, 5.802], [8.8, 5.603, 5.407], [1.813, 5.718, 7.651], [5.887, 7.891, 8.355], [10.353, 6.199, 10.753], [1.584, 2.905, 12.95], [2.384, 8.458, 13.08], [4.932, 5.23, 7.806], [3.539, 5.602, 5.584], [1.361, 9.126, 10.788], [1.47, 0.383, 12.614], [0.9, 5.006, 5.286], [4.979, 9.628, 9.984], [0.398, 8.897, 9.522], [7.525, 8.605, 10.088], [9.05, 5.87, 11.571], [4.967, 3.49, 5.891], [1.839, 7.519, 5.797], [7.892, 9.968, 14.412], [8.409, 1.913, 5.769], [7.998, 6.759, 7.644], [3.024, 1.074, 8.13], [5.929, 4.514, 21.738], [7.041, 2.764, 21.447], [4.262, 9.77, 19.126], [9.762, 9.762, 21.25], [0.452, 0.997, 19.616], [7.371, 1.015, 23.261], [5.801, 2.628, 17.659], [4.562, 1.012, 23.213], [9.761, 2.757, 21.246], [3.265, 9.762, 22.836], [1.706, 4.279, 15.942], [1.793, 9.761, 21.444], [7.042, 9.767, 21.448], [1.657, 7.976, 17.864], [0.677, 1.012, 21.727], [5.695, 0.978, 19.628], [0.679, 8.012, 21.729], [2.121, 8.013, 23.259], [2.12, 1.014, 23.253], [8.517, 2.762, 22.834], [0.679, 4.51, 21.728], [9.626, 2.753, 19.201], [8.195, 9.639, 17.465], [8.416, 1.083, 19.205], [5.93, 8.016, 21.736], [3.179, 4.448, 19.406], [9.434, 6.208, 19.048], [0.303, 6.151, 17.587], [4.513, 9.765, 21.253], [4.217, 6.264, 19.16], [1.748, 4.415, 17.978], [8.516, 9.764, 22.836], [7.373, 4.513, 23.264], [1.699, 1.026, 17.899], [9.815, 1.013, 23.206], [4.563, 4.513, 23.212], [1.791, 6.262, 21.446], [5.927, 1.015, 21.737], [1.216, 0.833, 15.797], [0.273, 9.853, 17.688], [3.265, 6.261, 22.838], [3.263, 2.762, 22.836], [9.489, 9.71, 19.2], [9.76, 6.261, 21.246], [4.563, 8.012, 23.209], [3.145, 8.082, 19.321], [2.12, 4.512, 23.258], [2.886, 9.77, 17.413], [2.954, 2.705, 17.603], [8.519, 6.262, 22.837], [7.373, 8.018, 23.263], [3.178, 0.964, 19.342], [4.373, 2.748, 19.132], [0.396, 4.487, 19.608], [4.512, 6.262, 21.253], [9.815, 4.51, 23.203], [4.512, 2.762, 21.254], [1.792, 2.764, 21.441], [9.815, 8.007, 23.205], [5.662, 8.073, 19.646], [0.356, 7.988, 19.512], [5.505, 6.525, 17.635], [7.035, 1.696, 13.526], [5.672, -0.092, 14.111], [8.106, 6.503, 17.473], [7.041, 6.266, 21.453], [6.888, 0.944, 17.902], [6.884, 8.033, 18.032], [1.341, 8.093, 15.877], [8.337, 8.006, 19.467], [5.685, 9.799, 17.628], [8.464, 4.324, 18.821], [6.217, 9.861, 12.266], [2.761, 6.224, 17.693], [8.095, 7.471, 13.042], [6.706, 4.751, 17.578], [2.79, 9.679, 15.178], [10.285, 8.838, 13.14], [5.641, 4.559, 19.547], [0.666, 2.755, 14.837], [4.752, 8.896, 14.787], [6.428, 4.355, 15.486], [7.955, 3.158, 14.888], [4.146, 0.998, 14.546], [0.352, 2.682, 17.639], [9.564, -0.02, 15.912], [4.024, 3.774, 14.676], [8.197, 1.674, 16.462], [9.689, 4.359, 14.868], [2.159, 5.967, 14.103], [0.563, 5.983, 15.43]]}, "run_times": ["melt and quench of 2 cells with the learned potential PET-MAD, 64 runs (163 atoms): 3,443 to 9,035 s each on 4 vCPUs (AMD EPYC, Intel Xeon).", "r²SCAN relaxation in VASP, 128 runs (163 atoms): 1,469 to 5,126 s each on 16 vCPUs (AMD EPYC, Intel Xeon).", "HSE06 single point in VASP, 4 runs (163 atoms): 1,320 to 2,649 s each on 16 vCPUs (AMD EPYC, Intel Xeon)."]}